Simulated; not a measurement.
{"formula": "C24H23BrO3", "space_group": "P1", "property": "relaxed structure and formation energy", "method": {"name": "r²SCAN+rVV10", "program": "dft", "known_error": "On molecular and organic crystals with hydrogen in our tests, none with a Hubbard U, it put 14 formation energies 0.1 eV per atom below their measured enthalpies, and made volumes 5% too small, on average. Its competing phases and elements may have used any of our builds. Put on one zero, their energies agreed within 0.13 meV per atom in nine of ten, but about one magnetic run in fifty ended in another state."}, "notes": ["The hull is built from a list of measured and predicted phases of these elements, in the same method. Most of those were relaxed by a learned potential and then loosely by DFT, which in a few left the potential's cell as it was.", "The formation energy leaves out zero-point energy, which matters with so much hydrogen.", "The cohesive energy is relative to free atoms, and not to free molecules.", "An organic compound can lie far above the hull and still keep, since its bonds change only over high barriers.", "The groups are judged by their atoms' distances, and leave out bonds to metals.", "A label such as C1 counts that element's sites, in the structure's order.", "The formation energy is relative to graphite, H₂ molecules, O₂ molecules and solid Br₂.", "Our list of phases has no other structure of this formula, so none was compared.", "In a crystal of molecules, the gap in r²SCAN+rVV10 was typically 35 to 45% narrower than by G₀W₀ in our tests."], "values": {"formation_energy_eV_per_atom": -0.143, "energy_above_hull_meV_per_atom": 169, "cohesive_energy_eV_per_atom": 5.02, "band_gap_eV": 2.86, "gap_is_direct": false, "least_direct_gap_eV": 2.96, "density_g_per_cm3": 1.5, "volume_Å3_per_atom": 9.52, "magnetic_order": "none", "covalent_groups_of_non_metals_per_formula_unit": {"C24H23BrO3": 1}, "dimensions_of_bonding": 0, "is_polar": true, "nearest_neighbours_Å": {"C–H": 1.08, "C–O": 1.21, "C–C": 1.37, "C–Br": 1.98}, "neighbours": {"C1, C4, C6, C7, C8, C9, C10, C12, C13, C17, C19 and C23": "1 H at 1.08 to 1.09 Å and 2 C at 1.37 to 1.42 Å (C–C–C 120 to 121°)", "C2": "1 H at 1.09 Å, 2 C at 1.49 and 1.52 Å (C–C–C 112°) and 1 Br at 1.98 Å", "C3": "2 O at 1.21 and 1.34 Å (125° apart) and 1 C at 1.52 Å", "C5, C18 and C24": "3 C at 1.39 to 1.49 Å", "C11, C14, C15 and C16": "2 H at 1.09 to 1.10 Å (107° apart) and 2 C at 1.52 to 1.53 Å (C–C–C 110 to 111°)", "C20 and C21": "1 H at 1.09 to 1.10 Å, 1 O at 1.43 to 1.46 Å and 2 C at 1.51 to 1.52 Å", "C22": "1 O at 1.36 Å and 2 C at 1.38 and 1.41 Å", "H1, H2, H3, H4, H5, H6, H7, H8, H9, H10, H11, H12, H13, H14, H15, H16, H17, H18, H19, H20, H21, H22 and H23": "1 C at 1.08 to 1.10 Å", "O1": "1 C at 1.21 Å", "O2 and O3": "2 C at 1.34 to 1.46 Å (117 to 118° apart)", "Br": "1 C at 1.98 Å"}, "lowest_mixture_of_other_formulas": [{"formula": "CH4", "space_group": "I-43m", "share_of_atoms": 0.392, "formation_energy_eV_per_atom": -0.258, "structure_is_from": "the Materials Project"}, {"formula": "C", "share_of_atoms": 0.392}, {"formula": "(H3O)Br·2H2O", "space_group": "Cc", "share_of_atoms": 0.216, "formation_energy_eV_per_atom": -0.978, "structure_is_from": "the Materials Project"}], "energy_above_that_mixture_meV_per_atom": 169}, "structure": {"cell": {"a": 5.729, "b": 8.743, "c": 10.015, "alpha": 94.52, "beta": 98.27, "gamma": 100.32}, "sites": [["C", "1a", 0, 0, 0], ["C", "1a", 0.0087, 0.2859, 0.0339], ["C", "1a", 0.0257, 0.4142, 0.9404], ["C", "1a", 0.0922, 0.873, 0.9541], ["C", "1a", 0.1105, 0.151, 0.9823], ["C", "1a", 0.1568, 0.1125, 0.5477], ["C", "1a", 0.1598, 0.9767, 0.4709], ["C", "1a", 0.2935, 0.8955, 0.8901], ["C", "1a", 0.3143, 0.1738, 0.9194], ["C", "1a", 0.4047, 0.046, 0.8729], ["C", "1a", 0.5549, 0.5913, 0.5024], ["C", "1a", 0.565, 0.9139, 0.2467], ["C", "1a", 0.5636, 0.7735, 0.1739], ["C", "1a", 0.5857, 0.6866, 0.6401], ["C", "1a", 0.6083, 0.5808, 0.7536], ["C", "1a", 0.7628, 0.5051, 0.4947], ["C", "1a", 0.7642, 0.1255, 0.4273], ["C", "1a", 0.7628, 0.9841, 0.3474], ["C", "1a", 0.7623, 0.699, 0.195], ["C", "1a", 0.7811, 0.3988, 0.6076], ["C", "1a", 0.815, 0.4961, 0.7434], ["C", "1a", 0.9588, 0.1886, 0.5258], ["C", "1a", 0.96, 0.7662, 0.2893], ["C", "1a", 0.9639, 0.9079, 0.3686], ["H", "1a", 0.0105, 0.7562, 0.9712], ["H", "1a", 0.1145, 0.7101, 0.3055], ["H", "1a", 0.3024, 0.1635, 0.6288], ["H", "1a", 0.3134, 0.9199, 0.4882], ["H", "1a", 0.3651, 0.7952, 0.8567], ["H", "1a", 0.4023, 0.2912, 0.9071], ["H", "1a", 0.385, 0.506, 0.488], ["H", "1a", 0.4119, 0.9714, 0.2289], ["H", "1a", 0.4087, 0.718, 0.1002], ["H", "1a", 0.4323, 0.744, 0.6464], ["H", "1a", 0.4414, 0.4944, 0.7455], ["H", "1a", 0.5433, 0.6659, 0.4202], ["H", "1a", 0.5629, 0.0641, 0.8237], ["H", "1a", 0.6101, 0.181, 0.4074], ["H", "1a", 0.6172, 0.3092, 0.5976], ["H", "1a", 0.6368, 0.6463, 0.854], ["H", "1a", 0.7437, 0.4377, 0.3959], ["H", "1a", 0.7462, 0.7796, 0.6525], ["H", "1a", 0.7565, 0.5874, 0.1375], ["H", "1a", 0.8234, 0.2477, 0.0484], ["H", "1a", 0.8442, 0.9823, 0.0511], ["H", "1a", 0.9325, 0.5897, 0.5069], ["H", "1a", 0.9871, 0.5778, 0.7588], ["O", "1a", 0.1982, 0.5171, 0.9435], ["O", "1a", 0.8231, 0.392, 0.8501], ["O", "1a", 0.9832, 0.3234, 0.6091], ["Br", "1a", 0.1821, 0.374, 0.2174]], "relaxed_in": "r²SCAN+rVV10", "before_relaxation": {"source": "a measured one from the Crystallography Open Database", "space_group": "P1", "cell": {"a": 5.856, "b": 8.967, "c": 10.062, "alpha": 94.23, "beta": 97.74, "gamma": 98.72}, "sites": [["C", "1a", 0, 0, 0], ["C", "1a", 0.0012, 0.2766, 0.0374], ["C", "1a", 0.0069, 0.4013, 0.9448], ["C", "1a", 0.0913, 0.8781, 0.9523], ["C", "1a", 0.1037, 0.1455, 0.9845], ["C", "1a", 0.1295, 0.089, 0.5441], ["C", "1a", 0.1317, 0.958, 0.4716], ["C", "1a", 0.2868, 0.9006, 0.8901], ["C", "1a", 0.304, 0.166, 0.9245], ["C", "1a", 0.3926, 0.0436, 0.8771], ["C", "1a", 0.5328, 0.5632, 0.5083], ["C", "1a", 0.5579, 0.9, 0.2517], ["C", "1a", 0.5626, 0.7655, 0.1793], ["C", "1a", 0.5742, 0.6565, 0.6444], ["C", "1a", 0.6061, 0.5558, 0.7573], ["C", "1a", 0.7311, 0.474, 0.4957], ["C", "1a", 0.7468, 0.1041, 0.4285], ["C", "1a", 0.7481, 0.9671, 0.3504], ["C", "1a", 0.7546, 0.6927, 0.2017], ["C", "1a", 0.7601, 0.3725, 0.6074], ["C", "1a", 0.8033, 0.4689, 0.7427], ["C", "1a", 0.9339, 0.1649, 0.5228], ["C", "1a", 0.9419, 0.7527, 0.2946], ["C", "1a", 0.9455, 0.8908, 0.3722], ["H", "1a", 0.0207, 0.7802, 0.962], ["H", "1a", 0.0694, 0.7021, 0.3074], ["H", "1a", 0.2566, 0.1304, 0.6087], ["H", "1a", 0.2613, 0.9098, 0.4877], ["H", "1a", 0.3472, 0.8177, 0.8567], ["H", "1a", 0.3785, 0.2635, 0.9165], ["H", "1a", 0.386, 0.494, 0.4988], ["H", "1a", 0.428, 0.9479, 0.2358], ["H", "1a", 0.4361, 0.7228, 0.1147], ["H", "1a", 0.442, 0.7079, 0.6537], ["H", "1a", 0.4628, 0.4852, 0.7564], ["H", "1a", 0.5227, 0.6299, 0.4368], ["H", "1a", 0.526, 0.058, 0.8357], ["H", "1a", 0.6177, 0.1532, 0.4157], ["H", "1a", 0.6187, 0.2968, 0.6022], ["H", "1a", 0.6388, 0.6175, 0.8431], ["H", "1a", 0.6999, 0.4128, 0.4097], ["H", "1a", 0.7123, 0.7328, 0.65], ["H", "1a", 0.7551, 0.601, 0.1521], ["H", "1a", 0.838, 0.2404, 0.0464], ["H", "1a", 0.8683, 0.9848, 0.0428], ["H", "1a", 0.8754, 0.5439, 0.4979], ["H", "1a", 0.9499, 0.54, 0.7497], ["O", "1a", 0.1534, 0.5091, 0.952], ["O", "1a", 0.8211, 0.3688, 0.8487], ["O", "1a", 0.9594, 0.2982, 0.6049], ["Br", "1a", 0.169, 0.3595, 0.2155]]}}, "measured": ["Measured at an unlisted temperature: a = 5.856 Å, b = 8.967 Å, c = 10.062 Å, α = 94.23°, β = 97.74° and γ = 98.72° (Khanvilkar et al., Organic & biomolecular chemistry, 2019; COD 7156685). The relaxed volume is 5.7% smaller. In the measured cell, the relaxed fractional coordinates put every atom but H within 0.22 Å of its measured place, and every H within 0.40 Å. A measured place of H is often rough, above all where it was found with X-rays, which hardly see H and put it too near the atom that it is bonded to."], "notes_on_the_results": {"notes": ["DFT reaches this structure both by itself and after a learned potential has taken the relaxation's first steps. No distortion of lower symmetry was looked for, except any that an order of spins or orbitals brings, so the crystal may be unstable against one.", "Its volume ends 6% smaller than in the measured structure from which it began. The calculation leaves out thermal and zero-point expansion.", "The strongest bonds, judged by their lengths, form separate C₂₄H₂₃O₃Br groups, and the shortest contact between those is H–H at 2.09 Å. Between atoms other than H it is C–O at 3.23 Å.", "No moments survive from a start with parallel spins.", "The band gap is indirect, from the zone-boundary point k = (−0.5, 0.5, 0.5) to the zone-boundary point k = (0, 0.5, 0). The least direct gap lies at the zone-boundary point k = (0, 0.5, 0). Here k is in the reciprocal axes of the conventional cell."]}, "run_times": {"relaxation_and_ground_state": ["The learned potential PET-MAD, first guess at the structure, which DFT may not use (51 atoms): 65 s on 4 vCPUs (AMD EPYC).", "r²SCAN+rVV10 single point, 2 runs (51 atoms, spin-polarised): 12 s (16 k-points) and 13 s (20 k-points) on 16 vCPUs (AMD EPYC).", "r²SCAN+rVV10 relaxation, 3 runs (51 atoms): from 25 s (12 k-points, 12 steps) to 37 s (16 k-points, 14 steps) on 16 vCPUs (AMD EPYC), summing to 91 s.", "r²SCAN+rVV10 single point with band energies, 3 runs (51 atoms, 20 k-points): from 16 s (bands at 15 k-points) to 34 s (bands at 85 k-points) on 16 vCPUs (AMD EPYC), summing to 73 s.", "Together these used 55 vCPU-minutes."]}}